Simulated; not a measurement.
{"formula": "SrCuInP2", "space_group": "C2/m", "property": "elastic stiffness", "method": {"name": "r²SCAN, from the stresses under strains of about 1% with the atoms relaxed, at 0 K", "program": "dft", "known_error": "In our tests of r²SCAN on semiconductors and insulators without moments, the bulk modulus was typically 6% from the measured one (167 crystals), and the shear modulus 4%, mostly too high (57)."}, "notes": ["The constants are the independent ones, in Voigt's notation, with x along a and y in the plane of a and b.", "The first three moduli are a polycrystal's, as Hill's means of Reuss's and Voigt's bounds, and they give the sound speeds and the Debye temperature. The hydrostatic bulk modulus is a single crystal's, in the limit of zero pressure. The minimum conductivity is Cahill's estimate of what vibrations alone would carry in the same solid fully disordered, at high temperature, and isn't the crystal's.", "An elastically stable crystal can still have unstable vibrations."], "caution": "Some of these results are doubtful; see the notes after them.", "structure": {"cell": {"a": 15.069, "b": 4.085, "c": 8.102, "beta": 103.67}, "sites": [["Sr", "4i", 0.2164, 0, 0.2324], ["Cu", "4i", 0.1216, 0, 0.5548], ["In", "4i", 0.4607, 0, 0.2651], ["P", "4i", 0.1346, 0, 0.8498], ["P", "4i", 0.3748, 0, 0.5817]], "relaxed_in": "r²SCAN", "starting_structure": "a calculated one from the Alexandria database"}, "values": {"bulk_modulus_GPa": 45.4, "shear_modulus_GPa": 18.0, "young_modulus_GPa": 47.8, "poisson_ratio": 0.32, "elastically_stable": true, "elastic_constants_GPa": {"C11": 64.6, "C12": 23.7, "C13": 37.6, "C22": 143, "C23": 20.2, "C33": 74.3, "C44": 7.5, "C55": 13.8, "C66": 22.8, "C15": 10.6, "C25": 4.9, "C35": 8.1, "C46": 3.4}, "density_g_per_cm3": 4.5, "hydrostatic_bulk_modulus_GPa": 41.4, "bulk_modulus_bounds_GPa": [41.4, 49.5], "shear_modulus_bounds_GPa": [13.9, 22.2], "universal_anisotropy_index": 3.2, "bulk_over_shear_modulus": 2.52, "young_moduli_along_x_y_z_GPa": [41.2, 134, 51.8], "linear_compressibilities_along_x_y_z_per_TPa": [11.7, 4.44, 7.99], "longitudinal_sound_speed_km_per_s": 3.93, "transverse_sound_speed_km_per_s": 2.0, "mean_sound_speed_km_per_s": 2.25, "debye_temperature_K": 231, "minimum_lattice_thermal_conductivity_W_per_m_K": 0.53}, "ground_state": {"method": "r²SCAN", "program": "dft", "energy_above_hull_meV_per_atom": 92, "magnetic_order": "none"}, "notes_on_the_results": {"notes": ["The crystal is so anisotropic that its polycrystal's shear modulus, and what follows from that, is only a rough guide.", "The remaining notes are on the crystal's structure and ground state.", "At its size, the gap in r²SCAN is typically 20 to 40% too narrow, by our tests, and can be under half the real one."]}, "run_times": {"this_property": ["r²SCAN relaxation in a fixed cell for the elastic constants, 9 runs (10 atoms, 225 k-points): from 15 s (3 steps) to 41 s (5 steps) on 16 vCPUs (AMD EPYC), summing to 4.1 min.", "r²SCAN single point for the elastic constants (10 atoms, 225 k-points): 17 s on 4 vCPUs (AMD EPYC).", "Together these used 66 vCPU-minutes."]}}